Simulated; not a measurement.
{"formula": "Na6PdAu2", "space_group": "R-3m", "property": "Mössbauer parameters", "of": {"nucleus": "197Au"}, "method": {"name": "r²SCAN", "program": "dft", "known_error": "Those of linear gold(I) were 11 to 38% too small, and those of square-planar gold(III) up to 1.9 mm/s off, most of all where the measured one is near zero."}, "notes": ["Spin–orbit coupling is left out, which can move the gradients at and beside Au. In our tests it moved some heavy elements' by next to nothing, and Bi's in Bi₂Se₃ by over half.", "The line was fitted to shifts from −1.47 to +2.45 mm/s, so one outside that range may be further off."], "structure": {"cell": {"a": 4.987, "c": 29.912}, "sites": [["Na", "6c", 0, 0, 0.1913], ["Na", "6c", 0, 0, 0.3037], ["Na", "6c", 0, 0, 0.4157], ["Pd", "3a", 0, 0, 0], ["Au", "6c", 0, 0, 0.0894]], "relaxed_in": "r²SCAN", "starting_structure": "a calculated one from the Alexandria database"}, "values": {"sites": {"Au": {"isomer_shift_mm_per_s": null, "quadrupole_splitting_mm_per_s": -2.27, "Vzz_1e21_V_per_m2": -21.4, "asymmetry": 0, "Vzz_axis": "along c (towards a neighbouring Pd)"}}}, "ground_state": {"method": "r²SCAN", "program": "dft", "energy_above_hull_meV_per_atom": 20, "magnetic_order": "none"}, "notes_on_the_results": {"notes": ["The parameters are for atoms at rest. Velocities are for the γ ray of 77.3 keV. The splitting has the sign of eQVzz, for the ground level's tabulated quadrupole moment Q of +547 mb (Stone, IAEA, INDC(NDS)-0833, 2021).", "At Au the isomer shift comes out as +5.89 mm/s.", "By Löwdin's projections in the DFT code, Au's d orbitals hold 9.89 electrons, and dxy + dx²−y² − (dxz + dyz)/2 − dz² is +0.03, with z along the axis of Vzz. These counts move charge from anions to cations, so they compare only between sites with like neighbours, and to about 0.03 electron. A positive imbalance makes Vzz more positive, but uneven p orbitals, which aren't counted, often outweigh it.", "The isomer shift is against a source in Pt, from the density at the nucleus by a straight line that is fitted to the measured shifts of 12 sites. It misses those by nearly a fifth of their range, so the shift isn't given as a value."]}, "run_times": {"this_property": ["r²SCAN single point with electric field gradients (9 atoms, 2,646 k-points): 72 s on 4 vCPUs (Intel Xeon).", "r²SCAN single point with electric field gradients on a coarser k-mesh as a check (9 atoms, 1,323 k-points): 79 s on 4 vCPUs (Intel Xeon).", "r²SCAN single point (9 atoms, 400 k-points): 16 s on 4 vCPUs (Intel Xeon).", "Together these used 11 vCPU-minutes."]}}